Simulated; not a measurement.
{"formula": "Na4La3CeSe8", "space_group": "R-3m", "property": "orbital make-up of the electronic states", "method": {"name": "r²SCAN+rVV10, with Löwdin's projections of the states", "program": "our DFT code", "known_error": "In our tests on 61 crystals, our DFT code and VASP agreed within 0.05 eV on a centre and 1 point on a share nine times in ten, but another choice of orbitals often changes a share by 10 to 60% of itself, and typically moves a centre by 0.1 eV, or by 0.3 for an early metal's d and 0.7 for a metal's p."}, "notes": ["Our DFT code projects the states on free atoms' orbitals, made orthogonal by Löwdin's method, and our own script averages over energy, so counts and shares are approximate.", "A shell's centre is the mean energy of the middle 80% of its filled states, over all its element's atoms, and its marks are the means around their 10% and 90% points. Its count includes its share of the bonds, so a formally empty shell has one too.", "The shares of the highest filled and the lowest empty state are means over any states that are degenerate with them. Those within 0.3 eV can differ, since a flatter band nearby can outweigh that state.", "The rest of the states lies in shells that aren't named, such as most elements' outer s, or in no orbital, as between the atoms. Most metals' empty p shells aren't projected on, so their neighbours' counts and shares take in part of that weight.", "The d shells of La and Ce are wide enough to take in part of the neighbours' states, so their weight in the filled states can be too high.", "The f shell of La is empty in the free atom, so its count is mixed in from other states, and its weight in the filled states depends much on the projection.", "These states are calculated without spin–orbit coupling, which would split Ce 4f and Se 4p.", "The remaining notes are on the crystal's structure and ground state.", "r²SCAN leaves the 4f electron of trivalent Ce at the Fermi level, which can make an insulator a metal. A partly filled 4f shell has several states in r²SCAN, and a calculation can end in one that is up to 0.1 eV per atom above the lowest.", "r²SCAN+rVV10 can choose the wrong magnetic order, or give one to a crystal that really has none."], "caution": "The crystal's structure or ground state is in some doubt; see the notes after the results.", "values": {"filled_shells": {"La 5d": {"electrons_per_atom": 1.8, "centre_eV": null, "lower_mark_eV": null, "upper_mark_eV": -2.2}, "La 4f": {"electrons_per_atom": 0.2, "centre_eV": -2.11, "lower_mark_eV": -3.1, "upper_mark_eV": -1.7}, "Ce 5d": {"electrons_per_atom": 1.7, "centre_eV": null, "lower_mark_eV": null, "upper_mark_eV": -2.3}, "Ce 4f": {"electrons_per_atom": 1.2, "centre_eV": -0.23, "lower_mark_eV": -2.1, "upper_mark_eV": 0.0}, "Se 4p": {"electrons_per_atom": 4.8, "centre_eV": -2.66, "lower_mark_eV": -3.7, "upper_mark_eV": -1.8}}, "shares_within_0.3_eV_of_the_valence_band_top_percent": {"Ce 4f": 99}, "shares_within_0.3_eV_of_the_conduction_band_bottom_percent": {"Ce 4f": 77, "La 5d": 13, "Se 4p": 3, "Ce 5d": 3, "La 4f": 1, "the rest": 3}, "shares_of_the_highest_filled_state_percent": {"Ce 4f": 100}, "shares_of_the_lowest_empty_state_percent": {"La 5d": 57, "Ce 5d": 26, "Se 4p": 8, "the rest": 9}, "other_spins_edge_below_the_valence_band_top_eV": 1.46, "other_spins_edge_above_the_conduction_band_bottom_eV": 0.05, "top_and_bottom_have_opposite_spins": false}, "structure": {"cell": {"a": 8.678, "c": 20.52}, "sites": [["Na", "3a", 0, 0, 0], ["Na", "9e", 0.5, 0, 0], ["La", "9d", 0.5, 0, 0.5], ["Ce", "3b", 0, 0, 0.5], ["Se", "6c", 0, 0, 0.2476], ["Se", "18h", 0.1655, 0.8345, 0.5805]], "relaxed_in": "r²SCAN+rVV10", "starting_structure": "a calculated one from the Alexandria database"}, "ground_state": {"method": "r²SCAN+rVV10", "program": "our DFT code", "energy_above_hull_meV_per_atom": 0, "magnetic_order": "ferromagnetic", "kind_of_order_is_decided_in_this_method": false}, "notes_on_the_results": {"notes": ["Part of La 5d lies far down, among the s bands, which pull its lower mark down to −11.2 eV, and can pull its centre too, which comes out at −3.68 eV, so neither is given as a value.", "Part of Ce 5d lies far down, among the s bands, which pull its lower mark down to −11.2 eV, and can pull its centre too, which comes out at −3.69 eV, so neither is given as a value.", "Energies are from the valence-band top, and states are counted down to −12 eV, or −17 for La 5d, Ce 5d and Se 4p. A shell may have gaps between its marks, so its centre is a mean and needn't be a level. Weight in a distant band can pull a mark far out, and the centre too.", "The remaining notes are on the crystal's structure and ground state.", "The magnetic order is undecided, since the lowest states are too close to rank with confidence. The spins lie 8.5 Å or more apart and hardly couple, so they would be paramagnetic at all but the lowest temperatures.", "Beside the open 4f shell of trivalent Ce, the gap in r²SCAN+rVV10 usually opens at the 4f levels, and one of this size was typically a third of HSE06's in our tests."]}, "run_times": {"this_property": ["Our DFT code, r²SCAN+rVV10 single point with density of states (16 atoms, 4×4×4 k-mesh, 8×8×8 k-mesh for the density of states, spin-polarised): 93 s on 16 vCPUs (Intel Xeon)."]}}